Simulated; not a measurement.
{"formula": "Ca4Ga3Sn", "space_group": "Pmm2", "property": "relaxed structure and formation energy", "method": {"name": "r²SCAN", "program": "dft", "known_error": "On alloys and other crystals with few anions or none in our tests, it missed measured formation enthalpies by 0.05 eV per atom and volumes by 1.5% on average. Its competing phases and elements may have used any of our builds. Put on one zero, their energies agreed within 0.13 meV per atom in nine of ten, but about one magnetic run in fifty ended in another state."}, "notes": ["A learned potential took the relaxation's first steps, and DFT finished it. No distortion of lower symmetry was looked for, except any that an order of spins or orbitals brings, so the crystal may be unstable against one.", "The values with spin–orbit coupling rest on a further run, with no atom moved. All the others leave it out.", "The hull is built from a list of measured and predicted phases of these elements, in the same method. Most of those were relaxed by a learned potential and then loosely by DFT, which in a few left the potential's cell as it was.", "The states at the Fermi level are averaged over about 0.1 eV.", "A label such as Ca1 counts that element's sites, in the structure's order.", "The formation energy is relative to fcc Ca, α-Ga and grey Sn.", "Our list of phases has no other structure of this formula, so none was compared.", "r²SCAN puts grey tin, the reference for Sn, about 0.1 eV per atom too far below white tin, the metal (against the real difference in Mehl et al., arXiv:2010.07168). So a metal's formation energy can be about 0.1 eV too high for each Sn atom, as our fit to measured intermetallics also finds, with a wide scatter. That changes its energy above the hull only where elemental Sn is a competing phase."], "structure": {"cell": {"a": 4.314, "b": 4.543, "c": 11.187}, "sites": [["Ca", "1a", 0, 0, 0], ["Ca", "1b", 0, 0.5, 0.495], ["Ca", "1c", 0.5, 0, 0.7108], ["Ca", "1d", 0.5, 0.5, 0.2214], ["Ga", "1a", 0, 0, 0.2949], ["Ga", "1b", 0, 0.5, 0.7773], ["Ga", "1c", 0.5, 0, 0.4191], ["Sn", "1d", 0.5, 0.5, 0.9287]], "relaxed_in": "r²SCAN", "before_relaxation": {"source": "a calculated one from the Alexandria database", "space_group": "Pmm2", "cell": {"a": 4.353, "b": 4.548, "c": 11.228}, "sites": [["Ca", "1a", 0, 0, 0], ["Ca", "1b", 0, 0.5, 0.4938], ["Ca", "1c", 0.5, 0, 0.7097], ["Ca", "1d", 0.5, 0.5, 0.221], ["Ga", "1a", 0, 0, 0.2929], ["Ga", "1b", 0, 0.5, 0.7754], ["Ga", "1c", 0.5, 0, 0.4198], ["Sn", "1d", 0.5, 0.5, 0.9293]]}}, "values": {"formation_energy_eV_per_atom": -0.603, "energy_above_hull_meV_per_atom": 45, "cohesive_energy_eV_per_atom": 3.12, "band_gap_eV": 0.0, "states_at_fermi_level_per_eV_per_atom": 0.51, "unenhanced_sommerfeld_coefficient_mJ_per_K2_per_mol_of_atoms": 1.2, "density_g_per_cm3": 3.7, "volume_Å3_per_atom": 27.41, "magnetic_order": "none", "formation_energy_with_spin_orbit_eV_per_atom": -0.604, "band_gap_with_spin_orbit_eV": 0.0, "states_at_fermi_level_with_spin_orbit_per_eV_per_atom": 0.51, "dimensions_of_bonding": 3, "is_polar": true, "nearest_neighbours_Å": {"Ga–Ga": 2.57, "Ga–Sn": 2.74, "Ca–Ga": 3.16, "Ca–Sn": 3.23}, "neighbours": {"Ca1": "4 Sn at 3.23 Å, 3 Ga (1 at 3.30 and 2 at 3.37 Å) and 6 Ca (2 at 3.89 and 4 at 3.99 Å)", "Ca2": "7 Ga (1 at 3.16, 2 at 3.19 and 4 at 3.25 Å) and 6 Ca (2 at 3.74 and 4 at 3.96 Å)", "Ca3": "5 Ga (4 at 3.22 and 1 at 3.26 Å), 2 Sn at 3.33 Å and 6 Ca (2 at 3.89 and 4 at 3.96 Å)", "Ca4": "6 Ga (2 at 3.17 and 4 at 3.24 Å), 1 Sn at 3.27 Å and 6 Ca (2 at 3.74 and 4 at 3.99 Å)", "Ga1 and Ga3": "2 Ga at 2.57 Å (114° apart) and 7 Ca at 3.17 to 3.30 Å", "Ga2": "2 Sn at 2.74 Å (104° apart) and 7 Ca (1 at 3.16, 4 at 3.22 and 2 at 3.37 Å)", "Sn": "2 Ga at 2.74 Å (104° apart) and 7 Ca (4 at 3.23, 1 at 3.27 and 2 at 3.33 Å)"}, "lowest_mixture_of_other_formulas": [{"formula": "Ca3Ga5", "space_group": "Cmcm", "share_of_atoms": 0.5, "formation_energy_eV_per_atom": -0.588, "structure_is_from": "the Materials Project"}, {"formula": "Ca2Sn", "space_group": "Pnma", "share_of_atoms": 0.375, "formation_energy_eV_per_atom": -0.766, "structure_is_from": "the Materials Project"}, {"formula": "CaGa", "space_group": "Cmcm", "share_of_atoms": 0.125, "formation_energy_eV_per_atom": -0.534, "structure_is_from": "the Materials Project"}], "energy_above_that_mixture_meV_per_atom": 45}, "notes_on_the_results": {"notes": ["No lower state came from starting with parallel or opposed spins."]}, "run_times": {"relaxation_and_ground_state": ["The learned potential PET-MAD, first guess at the structure, which DFT may not use (8 atoms): 14 s on 4 vCPUs (AMD EPYC).", "r²SCAN single point, 9 runs (8 atoms): from 14 s (168 k-points, light settings) to 39 s (168 k-points, spin-polarised, light settings) on 4 vCPUs (AMD EPYC), summing to 4.1 min.", "r²SCAN single point, 2 runs (16 atoms, 72 k-points, spin-polarised, light settings): 19 to 25 s each on 16 vCPUs (AMD EPYC).", "r²SCAN relaxation, 2 runs (8 atoms): 16 s (196 k-points, 7 steps) and 23 s (384 k-points, 5 steps) on 16 vCPUs (AMD EPYC).", "r²SCAN single point with band energies (8 atoms, 210 k-points, bands at 197 k-points): 17 s on 16 vCPUs (AMD EPYC).", "r²SCAN single point with density of states (8 atoms, 96 k-points, 768-point k-mesh for the density of states): 20 s on 16 vCPUs (AMD EPYC).", "r²SCAN+SOC single point with density of states (8 atoms, 96 k-points, 768-point k-mesh for the density of states): 32 s on 16 vCPUs (AMD EPYC).", "Together these used 58 vCPU-minutes."]}}